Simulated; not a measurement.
{"property": "core-level binding energies and their shifts (XPS)", "surface": "dried amorphous SiO₂, with strained, exposed Si and 1.4 free OH per nm²", "species": "SiMe2(NMe2)2 (bis(dimethylamino)dimethylsilane), adsorbed whole. 1 of its N is bonded to 1 Si of the surface.", "structure_from": "r²SCAN+rVV10 in our DFT code relaxed it, after a search with a learned potential. It's the lowest structure found in which the adsorbate stays whole, and its reactions, which may lead lower, weren't searched for.", "series": ["Core levels after adsorption of SiMe2(NMe2)2 on amorphous SiO₂, changing how the surface is ended"], "slab": "The slab was cut from a glass that the learned potential PET-MAD-S 1.6 quenched from the melt, and that r²SCAN+rVV10 relaxed to zero stress. Its lower part is held, and the cut bonds there are capped with H or OH. That potential chose which silanols to condense, and annealed the top, and r²SCAN+rVV10 then chose among several forms. Here its cell has 58 O, 30 Si, 26 H, 6 C and 2 N in all, on 1.45 nm², which makes 0.69 of the added species per nm². This is one patch of 1.5 nm² of one glass, whose sites differ from each other and from other patches'. It has strained small rings, and hollows about 5 Å deep. Its two silanols are a vicinal pair, with no hydrogen bond. One top Si is strongly flattened, and may be unusually reactive. The clean face is metastable, as a rearranged form of a slab of 95 atoms lies about 2.4 eV lower in r²SCAN+rVV10.", "definition": "A binding energy is the energy that takes one electron out of that atom's core shell, with the other electrons relaxed and the nuclei held, as in the main line of an X-ray photoelectron spectrum (XPS). It counts from the clean face's vacuum level, with the substrate's own lines held where they are on the clean face, as spectra are aligned in practice. A measured spectrum counts from the sample's Fermi level, and so lies several eV lower, so it's the distances between the lines here, the substrate's included, that compare with one. A shift is this line less the other, so that a positive one is a higher binding energy. Its initial-state part is the change in the depth of the shell's Kohn–Sham level without a hole, and its final-state part is the rest, which is negative where the hole is better screened. Satellites, multiplets and vibrations are left out.", "method": "Plane-wave PAW DFT in VASP 6.6.1, in r²SCAN, HSE06 and PBEsol, all on that one structure, with a cutoff of 450 eV, real-space projectors, Gaussian smearing of 0.05 eV, the Γ point, and the Coulomb kernel cut off across the vacuum. The PAW files are O, Si_GW, H, C and N_GW. Each energy is the difference of two self-consistent total energies, with and without the hole (ΔSCF). The hole is spherical and has no spin, and the rest of the core is frozen. The runs have no spin. The electron leaves the slab. Our own classical correction turns the thin slab, with a hole in every cell, into a thick solid with one hole. It treats the hole as a charge in a layered dielectric (after Komsa and Pasquarello, Phys. Rev. Lett. 110, 095505, 2013), whose permittivity is the slab's own answer to a field in r²SCAN. With a hole the bands' fillings are held, with few or no empty bands, so VASP's warnings of too few bands and of their order are expected. The energy is minimised until a step gains under 3 meV, or for at most 16 steps (twice, if those still gain over 30), in PBEsol from the ground state's orbitals, and then in each other functional from the last one's. That aims at the state which grows out of the ground state, though where the hole pulls an empty level down, electrons can drift into it. Charges are Bader's, from critic2, and count the hole's own. They're only a rough guide to a shift, since a hole makes its atom's basin swell, and the border between two atoms of one element moves easily. So a species' gain of Bader electrons overstates what the hole draws from the slab, most of all where its atom is bonded to the surface. A bond here is a distance within about 0.4 Å of the sum of two covalent radii.", "scale": "The calculation gives only differences, so each functional is made to match one measured line of each element, which no shift depends on: Si 2p3/2 at 107.1 eV in SiH4 gas (our estimate from the 107.3 eV that Ozaki et al., 2016 give for Si 2p, which we take for the doublet's centre); N 1s at 405.52 eV in NH3 gas (as given by Jana and Herbert, 2023); C 1s at 290.84 eV in CH4 gas (as given by Wang and Chong, 2025); O 1s at 539.9 eV in H2O gas (as given by Ozaki et al., 2016).", "known_errors": "Our lab check was on OH, water and small molecules on oxides, half of them on TiO₂. r²SCAN missed 14 measured shifts between two lines of one element in one sample by 0.30 eV on average, or 11% of their mean size (HSE06 by 0.31 eV and PBEsol by 0.29 eV), and by 1.1 at most, and had the right sign in 14 of the 14 of 0.2 eV or more. It missed 4 distances between lines of unlike elements by 0.34 eV on average, or 0.16% (HSE06 by 0.26 eV and PBEsol by 0.53 eV), and by 0.5 at most. That met our own marks. It had no case like this one, with such a species on this sort of substrate, so these values' errors may be larger. On the molecules by which we chose the PAW files, r²SCAN's shifts differed on average from those of all-electron PySCF, whose whole core relaxes, by 0.18 eV for Si (7%; 6 molecules; 0.11 eV in the final-state part alone), 0.04 eV for N (1%; 8 molecules; 0.02 eV in the final-state part alone), 0.05 eV for C (1%; 10 molecules; 0.03 eV in the final-state part alone) and 0.03 eV for O (2%; 8 molecules; 0.05 eV in the final-state part alone). In tests on a few insulators and semiconductors, a line moved by 0.03 eV on average and 0.16 at most with the holes twice as far apart, at the same coverage (21 holes, in PBEsol); by 0.03 eV on average and 0.10 at most with a thicker slab (9 holes, in PBEsol); by 0.01 eV on average and 0.08 at most with a finer k-mesh (15 holes, in PBEsol); by 0.03 eV on average and 0.13 at most with a cutoff of 600 eV and exact projectors (9 holes, in r²SCAN). Between our thin slabs of one compound, the distance of the substrate's own lines from each other varies by up to about 0.4 eV (0.7 in SrTiO₃). No shift of a surface species from a free molecule was checked against measurements, and such a one also has the error of the face's vacuum level. The lines are for this coverage, and include the field of the species in the other cells. In three PBEsol tests outside metals, a quarter of the coverage moved a line by 0.14 to 0.37 eV, or 14 to 27% of the species' change to the vacuum level. A line also depends on its structure: bonds 0.02 Å shorter moved one molecule's Hf 4f by 0.22 eV.", "substrate": {"about": "Its own lines are of a hole on one atom near the clean slab's middle, which is only 5 Å under its outermost atoms, moved by their initial-state shifts to the mean of that element's atoms there.", "binding_energy_eV": {"Si 2p3/2": {"r²SCAN": 108.81, "HSE06": 108.85, "PBEsol": 108.57}, "O 1s": {"r²SCAN": 538.17, "HSE06": 538.16, "PBEsol": 538.18}}, "standard_deviation_of_those_atoms'_levels_in_r²SCAN_eV": {"Si": 0.18, "O": 0.16}, "electronic_permittivity_in_the_slab's_middle_in_r²SCAN": 2.3, "change_of_the_vacuum_level_from_the_clean_face's_in_r²SCAN_eV": -1.34}, "lines": [{"line": "Si 2p3/2", "atom": "Si1", "which_is": "Si in SiMe2(NMe2)2, bonded to 2 N and 2 C", "atoms_like_it_with_itself": 1, "bond_lengths_ang": {"N": [1.71, 1.87], "C": [1.84, 1.85]}, "height_over_the_clean_face's_outermost_heavy_atom_ang": 1.0, "binding_energy_eV": {"r²SCAN": 107.43, "HSE06": 107.49, "PBEsol": 107.33}, "shifts": [{"from": "the substrate's own line", "eV": {"r²SCAN": -1.38, "HSE06": -1.36, "PBEsol": -1.24}, "initial-state_part_in_r²SCAN_eV": -0.89, "final-state_part_in_r²SCAN_eV": -0.49}, {"from": "free SiMe2(NMe2)2's Si bonded to 2 N and 2 C", "eV": {"r²SCAN": 1.49, "HSE06": 1.52, "PBEsol": 1.43}, "initial-state_part_in_r²SCAN_eV": 2.21, "final-state_part_in_r²SCAN_eV": -0.72}], "in_r²SCAN": {"bader_charge_without_and_with_the_hole_e": [2.91, 2.32], "species'_gain_of_bader_electrons_with_the_hole": 0.08, "correction_for_the_hole's_images_already_included_eV": 2.45}}, {"line": "N 1s", "atom": "N2", "which_is": "N in SiMe2(NMe2)2, bonded to 2 C and Si, and to Si of the surface", "atoms_like_it_with_itself": 1, "bond_lengths_ang": {"C": [1.5, 1.51], "Si": [1.87], "surface Si": [1.95]}, "height_over_the_clean_face's_outermost_heavy_atom_ang": 0.4, "binding_energy_eV": {"r²SCAN": 406.06, "HSE06": 406.15, "PBEsol": 406.13}, "shifts": [{"from": "free SiMe2(NMe2)2's N bonded to 2 C and Si", "eV": {"r²SCAN": 2.41, "HSE06": 2.47, "PBEsol": 2.32}, "initial-state_part_in_r²SCAN_eV": 3.46, "final-state_part_in_r²SCAN_eV": -1.05}], "in_r²SCAN": {"bader_charge_without_and_with_the_hole_e": [-1.57, -1.36], "species'_gain_of_bader_electrons_with_the_hole": 0.14, "correction_for_the_hole's_images_already_included_eV": 2.4}}, {"line": "C 1s", "atom": "C3", "which_is": "C in SiMe2(NMe2)2, bonded to 3 H and Si", "atoms_like_it_with_itself": 1, "bond_lengths_ang": {"H": [1.09, 1.09, 1.09], "Si": [1.84]}, "height_over_the_clean_face's_outermost_heavy_atom_ang": -0.3, "binding_energy_eV": {"r²SCAN": 290.25, "HSE06": 290.29, "PBEsol": 290.23}, "shifts": [{"from": "free SiMe2(NMe2)2's C bonded to 3 H and Si", "eV": {"r²SCAN": 0.67, "HSE06": 0.69, "PBEsol": 0.6}, "initial-state_part_in_r²SCAN_eV": 1.5, "final-state_part_in_r²SCAN_eV": -0.83}], "in_r²SCAN": {"bader_charge_without_and_with_the_hole_e": [-0.82, -1.46], "species'_gain_of_bader_electrons_with_the_hole": 0.07, "correction_for_the_hole's_images_already_included_eV": 2.36}}, {"line": "C 1s", "atom": "C4", "which_is": "C in SiMe2(NMe2)2, bonded to 3 H and Si", "atoms_like_it_with_itself": 1, "bond_lengths_ang": {"H": [1.09, 1.09, 1.1], "Si": [1.85]}, "height_over_the_clean_face's_outermost_heavy_atom_ang": 1.3, "binding_energy_eV": {"r²SCAN": 290.75, "HSE06": 290.79, "PBEsol": 290.75}, "shifts": [{"from": "free SiMe2(NMe2)2's C bonded to 3 H and Si", "eV": {"r²SCAN": 1.17, "HSE06": 1.19, "PBEsol": 1.11}, "initial-state_part_in_r²SCAN_eV": 1.86, "final-state_part_in_r²SCAN_eV": -0.69}], "in_r²SCAN": {"bader_charge_without_and_with_the_hole_e": [-0.78, -1.41], "species'_gain_of_bader_electrons_with_the_hole": 0.08, "correction_for_the_hole's_images_already_included_eV": 2.46}}, {"line": "N 1s", "atom": "N5", "which_is": "N in SiMe2(NMe2)2, bonded to 2 C and Si", "atoms_like_it_with_itself": 1, "bond_lengths_ang": {"C": [1.45, 1.45], "Si": [1.71]}, "height_over_the_clean_face's_outermost_heavy_atom_ang": 2.4, "binding_energy_eV": {"r²SCAN": 405.02, "HSE06": 405.07, "PBEsol": 405.12}, "shifts": [{"from": "free SiMe2(NMe2)2's N bonded to 2 C and Si", "eV": {"r²SCAN": 1.37, "HSE06": 1.39, "PBEsol": 1.31}, "initial-state_part_in_r²SCAN_eV": 1.99, "final-state_part_in_r²SCAN_eV": -0.62}], "in_r²SCAN": {"bader_charge_without_and_with_the_hole_e": [-1.56, -1.34], "species'_gain_of_bader_electrons_with_the_hole": 0.07, "correction_for_the_hole's_images_already_included_eV": 2.56}}, {"line": "C 1s", "atom": "C6", "which_is": "C in SiMe2(NMe2)2, bonded to 3 H and N", "atoms_like_it_with_itself": 4, "bond_lengths_ang": {"H": [1.08, 1.09, 1.09], "N": [1.51]}, "height_over_the_clean_face's_outermost_heavy_atom_ang": 0.5, "binding_energy_eV": {"r²SCAN": 291.86, "HSE06": 291.9, "PBEsol": 291.78}, "shifts": [{"from": "free SiMe2(NMe2)2's C bonded to 3 H and N", "eV": {"r²SCAN": 0.82, "HSE06": 0.85, "PBEsol": 0.76}, "initial-state_part_in_r²SCAN_eV": 1.68, "final-state_part_in_r²SCAN_eV": -0.86}], "in_r²SCAN": {"bader_charge_without_and_with_the_hole_e": [0.26, -0.78], "species'_gain_of_bader_electrons_with_the_hole": 0.09, "range_of_the_like_atoms'_initial-state_shifts_from_this_one_eV": [-0.06, 0.19], "correction_for_the_hole's_images_already_included_eV": 2.4}}, {"line": "Si 2p3/2", "atom": "Si7", "which_is": "surface Si bonded to 4 O, and to N of the species", "atoms_like_it_with_itself": 1, "bond_lengths_ang": {"O": [1.72, 1.73, 1.73, 1.74], "species N": [1.95]}, "height_over_the_clean_face's_outermost_heavy_atom_ang": -1.4, "binding_energy_eV": {"r²SCAN": 109.09, "HSE06": 109.18, "PBEsol": 108.82}, "shifts": [{"from": "the substrate's own line", "eV": {"r²SCAN": 0.28, "HSE06": 0.33, "PBEsol": 0.25}, "initial-state_part_in_r²SCAN_eV": 0.73, "final-state_part_in_r²SCAN_eV": -0.45}], "in_r²SCAN": {"bader_charge_without_and_with_the_hole_e": [3.2, 3.21], "correction_for_the_hole's_images_already_included_eV": 2.26}}], "agreement_of_the_functionals": {"shifts_whose_sign_they_agree_on": 8, "shifts_whose_sign_they_disagree_on": 0, "their_mean_span": "0.10 eV, or 8% of the shifts' mean size"}, "clean_face's_top_atoms'_binding_energies_in_r²SCAN_eV": ["Si bonded to 4 O, 1.1 Å deep: 109.34"], "structure": {"about": "In Å, with z along the outward normal. The atoms with lines are numbered, and the rest of the species and the slab's nearest atoms follow.", "cell_ang": [[12.048, 0.0, 0.0], [-0.184, 12.041, 0.0], [0.0, 0.0, 25.0]], "atoms": ["Si1 0.00 0.00 0.00", "N2 -1.55 -0.84 -0.62", "C3 1.29 -0.13 -1.31", "C4 -0.50 1.75 0.33", "N5 0.53 -0.77 1.43", "C6 -1.34 -2.33 -0.47", "Si7 -2.09 -0.41 -2.44", "H 0.40 2.33 0.57", "H -0.99 2.15 -0.56", "H -1.19 1.89 1.16", "H 0.97 0.42 -2.20", "H 1.51 -1.15 -1.62", "H 2.22 0.31 -0.94", "C -2.65 -0.51 0.35", "H -2.17 -2.86 -0.93", "H -0.42 -2.64 -0.95", "H -1.29 -2.56 0.60", "H -3.53 -1.11 0.09", "H -2.91 0.54 0.29", "H -2.33 -0.77 1.36", "C 0.01 -0.51 2.75", "C 1.43 -1.91 1.41", "H -0.62 0.38 2.76", "H 0.83 -0.34 3.46", "H -0.58 -1.35 3.13", "H 1.86 -2.07 0.42", "H 0.92 -2.84 1.71", "H 2.27 -1.75 2.11", "O -1.11 0.61 -3.41", "O -1.13 -1.73 -3.02", "O -2.81 1.07 -1.91", "O -3.63 -1.22 -2.41", "H 0.48 -8.43 -0.92", "O 1.05 -1.01 -4.47", "O 0.88 -7.57 -1.02", "O 0.77 -5.06 -1.57", "O 3.19 -3.35 -2.01", "O -3.43 0.10 -4.92", "O 3.55 -1.27 -3.62", "O 1.02 -3.36 -3.44", "Si 0.04 -2.20 -4.04", "O 2.67 1.06 -4.63", "Si -4.13 1.88 -2.29", "Si -1.03 1.33 -4.84", "Si 2.59 -0.57 -4.73", "Si -5.22 -0.82 -2.60", "Si 1.93 -4.33 -2.52", "O -3.85 3.39 -1.68", "O -5.34 0.73 -2.02", "Si 4.34 -2.47 -2.86", "O 0.32 2.21 -4.98", "O -1.52 -6.82 -1.78"]}, "run_times": ["the ground state of a slab in VASP, in PBEsol and then r²SCAN and then HSE06, with its answer to a field (122 atoms): 1,872 s on 16 vCPUs (Intel Xeon).", "a core hole of a slab in VASP, in PBEsol and then r²SCAN and then HSE06, 7 runs (122 atoms): 444 to 742 s each on 16 vCPUs (AMD EPYC)."]}